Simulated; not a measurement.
{"formula": "CsCdP", "space_group": "P4/nmm", "property": "effective masses", "method": {"name": "r²SCAN+rVV10 without spin–orbit coupling or phonons, as the bare bands' conductivity masses, averaged over each edge's carriers at 300 K", "program": "The DFT code and BoltzTraP2 26.3.1", "known_error": "In our tests against HSE06 with spin–orbit coupling, r²SCAN's mean masses were 8% off for the electrons of 12 semiconductors and 13% off for the holes of nine, which were mostly too light."}, "notes": ["A carrier's mass is the harmonic mean over directions.", "The distance to the next band is the least at one k-point, among the states within 0.1 eV of the edge.", "Spin–orbit coupling splits a degenerate valence top, and can make the holes' density-of-states mass lighter."], "caution": "The crystal's structure or ground state is in some doubt; see the notes after the results.", "structure": {"origin_choice": 2, "cell": {"a": 4.526, "c": 8.504}, "sites": [["Cs", "2c", 0.25, 0.25, 0.3557], ["Cd", "2a", 0.75, 0.25, 0], ["P", "2c", 0.25, 0.25, 0.8216]], "relaxed_in": "r²SCAN+rVV10", "starting_structure": "a calculated one, made by putting other elements into a structure from the Materials Project or the Crystallography Open Database and relaxing it with the learned potential PET-OMat"}, "values": {"electron_mass_mₑ": 0.29, "electron_masses_by_direction_mₑ": {"in the ab plane": 0.21, "along c": 1.2}, "electron_density_of_states_mass_mₑ": 0.37, "effective_density_of_conduction_states_at_300_K_per_cm3": 5.5e+18, "conduction_bottom_at": "Γ", "distance_to_the_next_conduction_band_eV": 0.64, "hole_mass_mₑ": 0.56, "hole_masses_by_direction_mₑ": {"in the ab plane": 0.39, "along c": 5.0}, "hole_density_of_states_mass_mₑ": 1.8, "effective_density_of_valence_states_at_300_K_per_cm3": 5.8e+19, "valence_top_at": "Z", "distance_to_the_next_valence_band_eV": 0.0}, "ground_state": {"method": "r²SCAN+rVV10", "program": "dft", "energy_above_hull_meV_per_atom": 0, "magnetic_order": "none"}, "notes_on_the_results": {"notes": ["Two bands meet at the valence top, to within 5 meV.", "The remaining notes are on the crystal's structure and ground state.", "The crystal's strongest bonds, judged by their lengths, formed layers before its relaxation, and now form a three-dimensional network.", "At its size, the gap in r²SCAN+rVV10 is typically 20 to 40% too narrow, by our tests, and can be under half the real one."]}, "run_times": {"this_property": ["r²SCAN+rVV10 single point with band energies, 3 runs (6 atoms, 128 k-points): from 12 s (bands at 1 k-point) to 17 s (bands at 92 k-points) on 4 vCPUs (Intel Xeon), summing to 44 s.", "r²SCAN+rVV10 single point with band energies, 4 runs (6 atoms, 128 k-points): from 4 s (bands at 248 k-points) to 11 s (bands at 320 k-points) on 16 vCPUs, summing to 30 s.", "BoltzTraP2, band interpolation and Boltzmann transport (6 atoms, 3 bands, 569 irreducible k-points): 13 s on 4 vCPUs (Intel Xeon).", "Together these used 12 vCPU-minutes."]}}